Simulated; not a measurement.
{"formula": "Cu3Ta7O19", "space_group": "P6_3/m", "property": "point defect", "of": {"defect": "O vacancy", "site": ["O", "4e", 0, 0, 0.1623]}, "method": {"name": "r²SCAN supercell at one k-point, searched from several starting structures in PBEsol, corrected for its size, and set against HSE06's band edges", "program": "VASP 6.6.1, with our DFT code for the band edges and the permittivity, and pydefect 0.10.1 for the correction", "known_error": "Seven anion vacancies' levels were 0.6 eV from measured ones on average; formation energies were 0.5 eV off for Schottky and Frenkel pairs, nearly all in halides, and a like calculation of neutral oxygen vacancies was 0.8 eV off."}, "notes": ["In such a compound of Ta, HSE06's gap may be too wide as well as too narrow, and the levels' depths err with it. The edges' error also passes into the formation energies of charged states, and of those with a shallow or localised carrier.", "The remaining notes are on the crystal's structure and ground state.", "r²SCAN binds monovalent Cu in oxides too weakly against divalent Cu and the metal, by about 0.1 eV for each Cu atom in our test against measurement. So it makes Cu₂O unstable against CuO and Cu, though the real one is stable.", "r²SCAN puts Cu's and Ag's filled d levels too high, so such a compound's gap is typically 0.8 to 1.5 eV too narrow, and can close."], "caution": "Some of these results are doubtful; see the notes after them.", "structure": {"cell": {"a": 6.229, "c": 20.213}, "sites": [["Cu", "6g", 0.5, 0, 0], ["Ta", "2b", 0, 0, 0], ["Ta", "12i", 0.0295, 0.3354, 0.1566], ["O", "4e", 0, 0, 0.1623], ["O", "4f", "1/3", "2/3", 0.1376], ["O", "6h", 0.0749, 0.362, 0.25], ["O", "12i", 0.029, 0.2773, 0.0563], ["O", "12i", 0.0855, 0.4196, 0.6543]], "relaxed_in": "r²SCAN", "starting_structure": "a calculated one from the Materials Project"}, "values": {"host_band_gap_eV": 2.42, "stable_charges": [2, 1, 0], "further_charges_may_be_stable": true, "transition_levels": [{"charges": "+2/+1", "above_valence_band_eV": 1.5, "below_conduction_band_eV": 0.91}, {"charges": "+1/0", "above_valence_band_eV": 1.76, "below_conduction_band_eV": 0.65}], "formation_energy_with_fermi_level_at_valence_band_top_eV": {"+2": -0.08, "+1": 1.42, "0": 3.19}, "formation_energy_with_fermi_level_in_mid_gap_eV": 2.34, "growth_for_these_energies": {"favours_the_defect": "most", "chemical_potentials_from_elements_at_0_K_eV": {"O": -1.54}, "in_equilibrium_with": ["the phases into which the crystal would decompose, in its place", "elemental Cu", "solid Ta₂O₅ (structure by analogy)"]}, "unpaired_electrons": {"+2": 0, "+1": 1, "0": 0}, "capture_of_a_carrier": {"charge_before": 1, "captures": "hole", "zero_phonon_line_eV": 1.5, "relaxation_energy_eV": 0.9, "mean_phonon_energy_meV": 51, "huang_rhys_factor": 17.6, "classical_barrier_to_nonradiative_capture_eV": 0.1, "emission_peak_if_radiative_eV": 0.6, "emission_width_at_300_K_eV": 0.58}}, "ground_state": {"method": "r²SCAN", "program": "our DFT code", "energy_above_hull_meV_per_atom": 20, "magnetic_order": "none"}, "notes_on_the_results": {"notes": ["Charges from +2 to 0 were calculated, in a supercell of 174 atoms whose images lie 10.8 Å apart. There, at one mean-value k-point, away from Γ, VASP relaxed eight defect structures with PBEsol, and then, with r²SCAN, the best at each charge that the defect held. A relaxation stops, often at its first step in the second functional, once it is predicted to gain under 4 meV more in the first or 8 meV in the second, and that gain is counted. One that runs out of steps may have up to 50 meV left. The size correction (after Kumagai and Oba) uses a static permittivity taken as 34 to 97 by axis. In our DFT code's perturbation theory with r²SCAN a polar vibration is too near zero in frequency to fix the permittivity, and that vibration is taken as real and very soft. Of three sites it is on the one that is lowest at a charge of +2, by 0.17 and 0.20 eV in PBEsol. Its other charges were started only there, and on another site its levels may differ. Of the five sites that O has, only three were calculated.", "Aligned by the mean electrostatic potential, HSE06's valence-band top lies 0.78 eV below r²SCAN's, and its conduction-band bottom 0.23 eV above r²SCAN's, whose gap is 1.40 eV with the supercell's settings. These values leave out spin–orbit coupling, which narrows the ground state's gap by 0.04 eV. Unless it is said below, a deep level stays put while those edges move, so its depth changes by that edge's shift.", "At a charge of +2, its 3 nearest Ta (at first 2.01 Å away) move about 0.1 Å outwards, and its 3 nearest O (at first 2.40 Å away) move about 0.4 Å inwards. At a charge of +1, with one unpaired electron and 78% of the atoms' spin on three Ta, its 3 nearest Ta (at first 2.01 Å away) move by under 0.05 Å on average, and its 3 nearest O (at first 2.40 Å away) move about 0.25 Å inwards. At a charge of 0, its 3 nearest Ta (at first 2.01 Å away) move about 0.1 Å inwards, and its 3 nearest O (at first 2.40 Å away) move about 0.2 Å inwards.", "These energies put the crystal 20 meV per atom above its competing phases of other formulas, which is within the functional's error, so it is taken as level with them, which narrows the chemical potentials' range or fixes them.", "At a charge of +1 the defect can capture a hole from the valence-band top, which frees 1.50 eV. The atoms then move, by 2.9 amu^½ Å in mass-weighted distance, and give 0.90 eV to phonons, so the emission peaks at 0.60 eV. Of that relaxation, 0.14 eV is the correction for the cell's size, mostly for the ions' polarisation beyond it. The motion and its forces are only those within the cell. By the forces that set off that motion, the phonons' mean energy is 51 meV, and so the Huang–Rhys factor is 18. That makes the band 0.51 eV wide at half its height in the cold, and 0.58 eV at 300 K. The two states' parabolas cross 0.10 eV up, which is the classical barrier to capture without light. Any error in HSE06's gap passes into these energies. Stiff modes rule the phonons' mean energy, so the Huang–Rhys factor is a lower bound. In our tests in GaN, this method's emission peaks were 0.15 to 0.9 eV too low.", "No run was made at a negative charge, since the search stops where PBEsol shows no level of the defect's own for more electrons, so such a state isn't ruled out.", "O₂ is taken as no richer than at 1000 K and 1 bar, and all else is at 0 K. With the Fermi level less than 0.04 eV above the valence-band top its energy is below zero, so it would form until it had pushed the Fermi level back."]}, "run_times": {"this_property": ["Our DFT code, r²SCAN single point (58 atoms, 32 k-points): 16 s on 16 vCPUs (AMD EPYC).", "Our DFT code, HSE06 single point (58 atoms, 16 k-points): 2.2 min on 16 vCPUs (AMD EPYC).", "Our DFT code, r²SCAN single point with band energies (58 atoms, 50 k-points, bands at 4 k-points): 15 s on 16 vCPUs (AMD EPYC).", "Our DFT code, r²SCAN DFPT Γ-point phonons, permittivity and Born charges with their ground state (58 atoms, 50 k-points, further k-points of its own for the field's response): 13 min on 16 vCPUs (AMD EPYC).", "Our DFT code, r²SCAN DFPT Γ-point phonons with their ground state (58 atoms, 147 k-points): 24 min on 16 vCPUs (AMD EPYC).", "pydefect, finite-size charge corrections, 10 runs: 3 to 5 s each on 4 vCPUs, summing to 33 s.", "Its runs, timed or not, include those on the perfect crystal, and any on an element, but not those behind its hull of competing phases."]}}